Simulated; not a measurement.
{"title": "CH₃* + H* → CH₄(g), at two top atoms that face each other across a trough (Si–CH₃ and Ge–H) on otherwise H-covered Si(110)", "sort": "recombinative desorption", "process": "epitaxy on Si from the vapour, or its doping, pretreatment or contamination", "equation": "CH₃* + H* → CH₄(g)", "surface": "H-covered Si(110): unreconstructed. Each dangling bond bears H, except at the reacting site. The site is two top atoms that face each other across a trough (Si and Ge), of which the first bears CH₃ and the second H. In the equation, * marks a group on the surface.", "series": [{"series": "recombinative desorption, as the reaction changes (crystal: Si; face: (110); cover of the other sites: H; site: two top atoms that face each other across a trough; site's atoms: Si and Ge)", "what_changes": "the reaction", "here": "CH₃* + H* → CH₄(g), at two top atoms that face each other across a trough (Si–CH₃ and Ge–H)"}, {"series": "recombinative desorption, as the site changes (reaction: CH₃* + H* → CH₄(g); crystal: Si; face: (110); cover of the other sites: H; site's atoms: Si and Ge)", "what_changes": "the site", "here": "at two top atoms that face each other across a trough (Si–CH₃ and Ge–H)"}, {"series": "recombinative desorption, as the site's atoms change (reaction: CH₃* + H* → CH₄(g); crystal: Si; face: (110); cover of the other sites: H; site: two top atoms that face each other across a trough)", "what_changes": "the site's atoms", "here": "at two top atoms that face each other across a trough (Si–CH₃ and Ge–H)"}], "method": {"slab": "The slab has 5 atomic layers, and was built at the bulk's r²SCAN+rVV10 lattice constants. Its lowest layer is held, as is the underside's ending of H. The top's reconstruction and cover were chosen, and weren't tested against others. For this record DFT relaxed all but the 24 held atoms of the slab's 87 (GeSi₅₉CH₂₆), in a periodic cell of 11.53 by 10.87 Å at 90° (1.25 nm²) that is 25 Å high. Any DFT that went into making the slab beforehand, as for its lattice constants, was done in our DFT code, another plane-wave PAW code.", "dft": "Plane-wave PAW DFT in VASP 6.6.1, with a cutoff of 500 eV, a 2×2 mesh of k-points shifted from Γ by 0.5 and 0.5 of a step, Gaussian smearing of 0.02 eV and a dipole correction. Each gas is one molecule in a box, at the same cutoff. The PAW datasets are VASP's C_GW_new, Ge_d, H_GW and Si, whose projectors are applied in real space on slabs. Structures were converged on r²SCAN+rVV10's own forces, to 0.03 eV/Å unless a doubt says otherwise, by our optimiser, in which a learned potential only chooses the next point. Each energy is then a single point from a fresh start, with its total moment held at a whole number. Where a closed shell on a slab had orbitals that polarise easily, or a narrow gap, a start with opposed moments was tried too, and a triplet if that won, if the gap was narrow or, in r²SCAN+rVV10, if one atom had filled and empty levels close together. A molecule with a small gap was tried at other total moments. Other methods began from r²SCAN+rVV10's moments, and on a slab kept an open shell's total. The lowest state is given, and that search can miss a lower one. The values in HSE06-D3(BJ), rev-vdW-DF2 and RPBE are such single points on r²SCAN+rVV10's structures, and not those methods' own minima or saddles. RPBE has no dispersion term, so can put a state that dispersion binds, as it does a large adsorbed molecule, far too high. Short launches in RPBE start each run, seed its spins, and print the charges of r²SCAN+rVV10's orbitals, which they then hold still. Their energies and forces, of which VASP can warn, aren't used.", "search": "Paths were searched with the potential PET-MAD (PET-MAD-S 1.6, learned from r²SCAN without spin), with D3(BJ) added. From 1 choice of reacting atoms it relaxed 95 poses with the bonds half made, tried to climb from 1 of them to saddles, and drove the bonds from 10 other starts, and found 11 paths, repeats included. 2 of the lowest paths were then tried in DFT. The record gives one that runs downhill from the gas if there is one, and otherwise the lowest, preferring those without side reactions. Each saddle has a negative curvature in DFT, and was followed down on both sides. A lower path, or another reaction altogether, may exist.", "clusters": "A value “on a cluster” is the slab's in HSE06-D3(BJ), plus the named method's less HSE06-D3(BJ)'s on CH20GeSi7, which is cut from each structure around the reacting atoms, with H on its 12 cut bonds. A gas is its own cluster. Those runs are PySCF's, all-electron and scalar-relativistic (X2C), with density fitting and no counterpoise correction. The functionals are in x2c-TZVPPall with added diffuse functions, and the VV10 and rVV10 terms are evaluated on densities that were converged without them. CCSD(T) is on restricted Hartree–Fock orbitals in x2c-TZVPPall, with a frozen core, and without the empty natural orbitals that MP2 and HSE06 hardly fill. MP2 adds those orbitals and the step to x2c-QZVPPall with diffuse functions, without extrapolating. Whatever the cluster leaves out, such as most of a molecule's binding by dispersion, stays the hybrid's. As a test of the cut, the change from r²SCAN+rVV10 to HSE06-D3(BJ) in the barrier differs by 0.01 eV between cluster and slab, or 0% of that value. In six other cases, ωB97M-V's values on a cluster lay a mean 0.07 eV (6%) from its values on the whole slab in our DFT code, mostly binding more, and 0.19 eV (25%) for one adsorption.", "zero_point_terms": "They are harmonic, from the vibrations of 17 atoms at and around the reacting bonds, with all the others held. Each is for r²SCAN+rVV10's own states, and needn't suit a method whose value is between others. DFT's are from central differences of 0.03 Å, which soften the turning of an X–H, so that a free H₂'s or HF's reads up to about 200i cm⁻¹. "}, "known_errors": ["This sort of step missed our check against measurements. Against 6 measured barriers to the desorption of H₂ from Si, Ge and diamond, and of HCl and HBr from Ge, with zero-point terms added and the lowest of our mechanisms for each, r²SCAN+rVV10 was off by 0.33 eV on average (15% of their mean size), and too high in 4. On the same structures the error was 0.34 eV (15%) in HSE06-D3(BJ), 0.43 eV (19%) in rev-vdW-DF2, 0.49 eV (21%) in RPBE. Of 8 differences over 0.3 eV between those cases, r²SCAN+rVV10 had the right sign in 8, and was off by 0.63 eV (39%) on average. Most of the references rest on desorption peaks with an assumed prefactor, and are uncertain by about 15%. The largest misses, on diamond, are each for one mechanism. These checks, and any counts of repeated searches, are from calculations in our DFT code, another code. On our DFT code's structures for 81 cases, VASP's barriers and energies differed from that code's by a mean 0.016 eV in r²SCAN+rVV10 (1.4% of their mean size), by 0.009 eV or less in HSE06-D3(BJ) and RPBE (under 1%), and by 0.031 eV in rev-vdW-DF2 (3%). In the 38 quickest of 64 cases that were repeated whole, r²SCAN+rVV10's values differed by a median 0.013 eV (1%). But three of those searches ended with another path or site, and had values up to fourfold, or 1.5 eV, apart.", "In 94 random steps of this kind, a second search with two to four times the tries found a path more than 0.1 eV lower, or one with no barrier, in 6, where barriers averaged 1.0 eV. Six slower ones hadn't ended, and neither search can find a mechanism that wasn't among its routes.", "In our DFT code, a finer k-mesh moved barriers and reaction energies by under 0.01 eV on average (under 1%), and by 0.17 eV at most.", "Energies are electronic ones, extrapolated to no smearing, with no zero-point, thermal or entropy terms and no spin–orbit coupling. They hold for this slab and coverage, and the slab's size wasn't varied for this case."], "reacting_bonds": {"site_and_mechanism": "the two groups join and leave", "bonds_to_form": ["C84–H83"], "bonds_to_break": ["Si5–C84", "Ge8–H83"]}, "outcome": "One saddle was found on the path.", "values": [{"quantity": "barrier", "definition": "The energy of the saddle less that of the path's start.", "eV": {"r²SCAN+rVV10": 2.56, "CCSD(T) on a cluster": 2.98, "HSE06-D3(BJ)": 2.65, "rev-vdW-DF2": 2.37, "RPBE": 2.49, "ωB97M-V on a cluster": 3.07}, "agreement": "The slab's 3 methods with dispersion span 0.28 eV, or 11% of r²SCAN+rVV10's value.", "zero_point_term_to_add_eV": {"r²SCAN+rVV10": -0.07}}, {"quantity": "reverse barrier", "definition": "The energy of the saddle less that of the path's end.", "eV": {"r²SCAN+rVV10": 0.92, "CCSD(T) on a cluster": null, "HSE06-D3(BJ)": 0.98, "rev-vdW-DF2": 0.77, "RPBE": 1.22, "ωB97M-V on a cluster": null}, "agreement": "The slab's 3 methods with dispersion span 0.21 eV, or 23% of r²SCAN+rVV10's value.", "zero_point_term_to_add_eV": {"r²SCAN+rVV10": -0.1}}, {"quantity": "reaction energy", "definition": "The energy of the products apart less that of the surface before the step. It's negative where the step releases energy. The surface after is the lowest of 3 relaxed forms.", "eV": {"r²SCAN+rVV10": 1.7, "CCSD(T) on a cluster": null, "HSE06-D3(BJ)": 1.75, "rev-vdW-DF2": 1.66, "RPBE": 1.17, "ωB97M-V on a cluster": null}, "agreement": "The slab's 3 methods with dispersion agree on the sign, and span 0.09 eV, or 5% of r²SCAN+rVV10's value. RPBE, without dispersion, has the same sign as r²SCAN+rVV10.", "zero_point_term_to_add_eV": {"r²SCAN+rVV10": 0.01}}, {"quantity": "reaction energy before anything leaves", "definition": "The energy of the path's end less that of the surface before the step.", "eV": {"r²SCAN+rVV10": 1.6, "CCSD(T) on a cluster": null, "HSE06-D3(BJ)": 1.62, "rev-vdW-DF2": 1.56, "RPBE": 1.22, "ωB97M-V on a cluster": null}, "agreement": "The slab's 3 methods with dispersion agree on the sign, and span 0.06 eV, or 4% of r²SCAN+rVV10's value. RPBE, without dispersion, has the same sign as r²SCAN+rVV10.", "zero_point_term_to_add_eV": {"r²SCAN+rVV10": 0.02}}, {"quantity": "desorption energy of what leaves", "definition": "The energy of the products apart less that of the path's end. It includes the surface's relaxation afterwards, and no barrier to it was searched for.", "eV": {"r²SCAN+rVV10": 0.1, "CCSD(T) on a cluster": null, "HSE06-D3(BJ)": 0.13, "rev-vdW-DF2": 0.11, "RPBE": -0.05, "ωB97M-V on a cluster": null}, "agreement": "The slab's 3 methods with dispersion agree on the sign, and span 0.03 eV. RPBE, without dispersion, has the opposite sign to r²SCAN+rVV10.", "zero_point_term_to_add_eV": {"r²SCAN+rVV10": -0.01}}], "rate_constants": {"about": "log₁₀ of rates in s⁻¹ over one saddle at one site, by harmonic transition-state theory. Each takes its method's energies, and r²SCAN+rVV10's quantum vibrations of the atoms that the zero-point terms cover, with those under 50 cm⁻¹ raised to that. The spread is that of the methods with dispersion. It isn't the whole error, since tunnelling, other paths, anharmonic motion and the other atoms' entropy are left out. None is given where a barrier is too low for the theory, or from a molecule that the method binds by under 3kT. They haven't been checked against measurements, and aren't rates of growth or etching.", "tables": [{"of": "From the path's start over the saddle.", "rates": [{"celsius": 400, "log10_per_second": {"r²SCAN+rVV10": -5.8, "CCSD(T) on a cluster": -8.9, "HSE06-D3(BJ)": -6.5, "rev-vdW-DF2": -4.4, "RPBE": -5.3, "ωB97M-V on a cluster": -9.6}, "spread_in_decades": 5.2}, {"celsius": 600, "log10_per_second": {"r²SCAN+rVV10": -1.5, "CCSD(T) on a cluster": -3.9, "HSE06-D3(BJ)": -2.0, "rev-vdW-DF2": -0.4, "RPBE": -1.0, "ωB97M-V on a cluster": -4.4}, "spread_in_decades": 4.0}, {"celsius": 800, "log10_per_second": {"r²SCAN+rVV10": 1.3, "CCSD(T) on a cluster": -0.7, "HSE06-D3(BJ)": 0.8, "rev-vdW-DF2": 2.1, "RPBE": 1.6, "ωB97M-V on a cluster": -1.1}, "spread_in_decades": 3.2}, {"celsius": 1000, "log10_per_second": {"r²SCAN+rVV10": 3.1, "CCSD(T) on a cluster": 1.5, "HSE06-D3(BJ)": 2.8, "rev-vdW-DF2": 3.9, "RPBE": 3.4, "ωB97M-V on a cluster": 1.1}, "spread_in_decades": 2.8}]}]}, "notes": ["CCSD(T) on a cluster gave no energy for the path's end and the surface after the step. A closed shell or a doublet on the cluster can't stand for the slab's spin.", "ωB97M-V on a cluster gave no energy for the path's end and the surface after the step. A closed shell or a doublet on the cluster can't stand for the slab's spin.", "HSE06-D3(BJ)'s exact exchange is on VASP's coarser grid (PRECFOCK = Fast). "], "states": {"about": "All of these are r²SCAN+rVV10's, unless a key names another method. An atom's number is its place in the cell, and a bonded neighbour is any atom within about 1.3 times the sum of the covalent radii, which at a saddle can be a mere contact. Energies count from the surface before the step, with any arriving gas far away. An imaginary wavenumber is from DFT's curvature along a direction that the optimiser's model gave, so its size is roughly a lower limit. Stiff vibrations are the harmonic ones above 1300 cm⁻¹, of the atoms around the reacting bonds alone. An atom's moment is that within its Voronoi cell. A slab's gap and edges are those of the whole thin slab at its k-points, surface states and underside included, so they aren't the material's own. Those points omit Γ, so they can overstate even the slab's gap, and serve only to compare states. Where a molecule has no bound empty level, its LUMO is a state of its box. The dipole is the whole cell's, and is positive where its positive end is on top. Bader's charges are left out where their basins were doubtful, and on a slab with covalent bonds between like atoms, where their signs can mislead. Hirshfeld's are on another scale, and are usually several times smaller. ", "in_order": [{"state": "the surface before the step", "is": "a minimum", "energy_eV": 0.0, "lengths_Å": {"C84–H83": 3.05, "Si5–C84": 1.9, "Ge8–H83": 1.54}, "bonded_neighbours_Å": {"Si5": "C84 1.90, Si3 2.34, Si2 2.34, Si17 2.36", "Ge8": "H83 1.54, Si10 2.37, Si11 2.38, Si20 2.39", "H83": "Ge8 1.54", "C84": "H85 1.09, H86 1.09, H87 1.09, Si5 1.90"}, "hirshfeld_charges_e": {"Si5": 0.11, "Ge8": 0.05, "H83": -0.06, "C84": -0.2}, "gap_eV": {"r²SCAN+rVV10": 2.06, "HSE06-D3(BJ)": 2.5}, "band_edges_from_the_vacuum_eV": {"r²SCAN+rVV10": {"highest_filled": -5.17, "lowest_empty": -3.11}, "HSE06-D3(BJ)": {"highest_filled": -5.41, "lowest_empty": -2.92}}, "dipole_e_Å": 0.08}, {"state": "the path's start", "is": "a minimum", "energy_eV": -0.04, "lengths_Å": {"C84–H83": 3.1, "Si5–C84": 1.89, "Ge8–H83": 1.54}, "bonded_neighbours_Å": {"Si5": "C84 1.89, Si3 2.34, Si2 2.34, Si17 2.36", "Ge8": "H83 1.54, Si10 2.37, Si11 2.38, Si20 2.39", "H83": "Ge8 1.54", "C84": "H85 1.09, H86 1.09, H87 1.09, Si5 1.89"}, "hirshfeld_charges_e": {"Si5": 0.11, "Ge8": 0.05, "H83": -0.06, "C84": -0.2}, "gap_eV": {"r²SCAN+rVV10": 2.06, "HSE06-D3(BJ)": 2.5}, "dipole_e_Å": 0.08}, {"state": "the saddle", "is": "a saddle", "energy_eV": 2.52, "lengths_Å": {"C84–H83": 1.29, "Si5–C84": 2.28, "Ge8–H83": 1.97}, "angles_deg": {"Si5–C84–H83": 136, "Ge8–H83–C84": 144}, "imaginary_wavenumber_per_cm": 846, "bonded_neighbours_Å": {"Si5": "C84 2.28, Si2 2.34, Si3 2.34, Si17 2.35", "Ge8": "Si10 2.39, Si11 2.39, Si20 2.44", "H83": "C84 1.29", "C84": "H87 1.09, H85 1.09, H86 1.09, H83 1.29, Si5 2.28"}, "hirshfeld_charges_e": {"Si5": 0.12, "Ge8": -0.03, "H83": 0.02, "C84": -0.14}, "gap_eV": {"r²SCAN+rVV10": 1.55, "HSE06-D3(BJ)": 1.87}, "dipole_e_Å": 0.16}, {"state": "the path's end", "is": "a minimum", "energy_eV": 1.6, "lengths_Å": {"C84–H83": 1.09, "Si5–C84": 3.83, "Ge8–H83": 5.17}, "bonded_neighbours_Å": {"Si5": "Si17 2.32, Si2 2.33, Si3 2.33", "Ge8": "Si11 2.37, Si10 2.37, Si20 2.38", "H83": "C84 1.09", "C84": "H83 1.09, H87 1.09, H86 1.09, H85 1.09"}, "hirshfeld_charges_e": {"Si5": 0.04, "Ge8": 0.01, "H83": 0.04, "C84": -0.17}, "moments_muB": {"cell": 0.0, "Si5": -0.61, "Ge8": 0.59}, "gap_eV": {"r²SCAN+rVV10": 1.03, "HSE06-D3(BJ)": 1.42}, "dipole_e_Å": -0.01}, {"state": "the surface after the step", "is": "a minimum", "stiff_vibrations_per_cm": [2148, 2149, 2153, 2158], "bonded_neighbours_Å": {"Si5": "Si17 2.33, Si2 2.33, Si3 2.33", "Ge8": "Si11 2.37, Si10 2.37, Si20 2.38"}, "hirshfeld_charges_e": {"Si5": 0.02, "Ge8": 0.01}, "moments_muB": {"cell": 0.0, "Si5": -0.64, "Ge8": 0.59}, "gap_eV": {"r²SCAN+rVV10": 1.03, "HSE06-D3(BJ)": 1.42}, "band_edges_from_the_vacuum_eV": {"r²SCAN+rVV10": {"highest_filled": -5.07, "lowest_empty": -4.04}, "HSE06-D3(BJ)": {"highest_filled": -5.24, "lowest_empty": -3.82}}, "dipole_e_Å": -0.03}, {"state": "the leaving gas", "is": "a molecule of CH₄", "lengths_Å": {"C84–H83": 1.09}, "bonded_neighbours_Å": {"H83": "C84 1.09", "C84": "H85 1.09, H86 1.09, H83 1.09, H87 1.09"}, "hirshfeld_charges_e": {"H83": 0.04, "C84": -0.16}, "homo_lumo_gap_eV": {"r²SCAN+rVV10": 9.67, "HSE06-D3(BJ)": 10.15}}]}, "structures": {"about": "Positions in Å of the reacting groups and the atoms that hold them, with the vacuum along +z. The slab is periodic in its plane, so two bonded atoms may be printed a cell apart. The minima and saddles are r²SCAN+rVV10's.", "the path's start": "Si2 3.85 1.34 14.85; Si3 7.69 1.34 14.85; Si5 5.77 2.68 14.93; Ge8 3.83 6.84 14.89; Si10 1.88 8.19 14.87; Si11 5.80 8.18 14.88; Si17 5.77 4.06 13.01; Si20 3.85 5.42 12.97; H83 3.80 5.97 16.16; C84 5.75 3.59 16.58; H85 6.56 4.32 16.66; H86 4.80 4.12 16.73; H87 5.87 2.86 17.38", "the saddle": "Si2 3.82 1.29 14.82; Si3 7.72 1.36 14.89; Si5 5.74 2.61 14.76; Ge8 3.84 6.75 15.14; Si10 1.93 8.17 14.90; Si11 5.75 8.16 14.88; Si17 5.74 4.08 12.93; Si20 3.85 5.49 13.05; H83 4.57 5.33 16.29; C84 5.22 4.21 16.30; H85 6.06 4.67 15.79; H86 4.33 3.81 15.81; H87 5.40 3.83 17.30", "the path's end": "Si2 3.84 1.38 14.88; Si3 7.68 1.38 14.88; Si5 5.76 2.70 14.81; Ge8 3.84 6.81 14.87; Si10 1.89 8.16 14.89; Si11 5.79 8.16 14.89; Si17 5.77 4.08 12.95; Si20 3.84 5.42 12.95; H83 6.23 4.01 18.50; C84 6.78 3.06 18.49; H85 7.64 3.15 17.83; H86 6.12 2.27 18.13; H87 7.11 2.82 19.50"}, "run_times": ["relaxations with the learned potential PET-MAD and D3(BJ) (87 atoms): 29 s on 8 vCPUs (AMD EPYC).", "search for the step's paths with the learned potential PET-MAD and D3(BJ) (87 atoms): 1,299 s on 16 vCPUs (Intel Xeon).", "single points of a molecule or a capped cluster in HSE06-D3(BJ), ωB97M-V, r²SCAN+rVV10, in a triple-zeta basis, in PySCF, 4 runs (5 to 29 atoms): 13 to 416 s each on 8 vCPUs (AMD EPYC, Intel Xeon).", "CCSD(T) of a molecule or a capped cluster in a triple-zeta basis, with MP2 in a quadruple-zeta one, in PySCF, 3 runs (29 atoms): 2,165 to 3,073 s each on 16 vCPUs (AMD EPYC, Intel Xeon).", "CCSD(T) of a molecule or a capped cluster in a triple-zeta basis, with MP2 in a quadruple-zeta one, in PySCF (5 atoms): 9 s on 8 vCPUs (AMD EPYC)."]}